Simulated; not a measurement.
{"formula": "CaFeF5", "space_group": "C2/c", "property": "band gap", "method": {"name": "HSE06, without phonons or spin–orbit coupling", "program": "dft", "known_error": "In our tests on 44 magnetic insulators of 3d metals, HSE06 missed the measured gap, mostly an edge of absorption, by 0.7 eV on average, and was usually too wide."}, "notes": ["Whether the gap is direct is judged in the zone of the magnetic cell, which is twice as large as the crystal's primitive cell and folds its bands.", "Excitations within a partly filled d shell can absorb light far below this gap.", "The remaining notes are on the crystal's structure and ground state.", "r²SCAN+U can choose the wrong magnetic order, or give one to a crystal that really has none."], "caution": "The crystal's structure or ground state is in some doubt; see the notes after the results.", "structure": {"cell": {"a": 9.028, "b": 6.488, "c": 7.647, "beta": 115.16}, "sites": [["Ca", "4e", 0, 0.4553, 0.25], ["Fe", "4a", 0, 0, 0], ["F", "4e", 0, 0.0783, 0.25], ["F", "8f", 0.0125, 0.2965, 0.9706], ["F", "8f", 0.2303, 0.022, 0.6191]], "relaxed_in": "r²SCAN+U (U = 2.5 eV on Fe)", "starting_structure": "a calculated one from the Open Quantum Materials Database"}, "values": {"band_gap_eV": 4.98, "gap_type": "direct", "least_direct_gap_eV": 4.98, "sizes_of_the_largest_moments_within_atomic_spheres_μB": {"Fe": 4.09, "F": 0.11}}, "ground_state": {"method": "r²SCAN+U", "program": "dft", "energy_above_hull_meV_per_atom": 17, "band_gap_eV": 3.65, "magnetic_order": "antiferromagnetic"}, "notes_on_the_results": {"notes": ["The remaining notes are on the crystal's structure and ground state.", "The crystal's relaxation moved far from the starting structure."]}, "run_times": {"this_property": ["HSE06 single point with band energies (28 atoms, 18 k-points, bands at 10 k-points, spin-polarised): 67 s on 16 vCPUs (AMD EPYC)."]}}